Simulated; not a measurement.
{"formula": "Sr2GdRuO6", "space_group": "P2_1/c", "property": "lattice thermal conductivity", "of": {"temperature_K": 300}, "method": {"name": "the phonons' Boltzmann equation with three-phonon, four-phonon and isotope scattering but none by spins, and wave-like tunnelling between branches, on forces from r²SCAN", "program": "The DFT code, phono3py 4.13 and FourPhonon 1.3, with our own scripts for the force constants", "known_error": "In our test of r²SCAN near 300 K on 44 crystals that are bonded in three dimensions, it lay typically 13% above single crystals' measured values and 50% above polycrystals', and one in ten was off by a factor of 2. None of those was a metal or a magnet, or held hydrogen."}, "notes": ["The crystal is taken as perfectly ordered, and any mixing of its elements on one kind of site, as in a solid solution, would usually lower the conductivity, and greatly if their masses differ widely.", "The conductivity is a mean over directions, for the perfect lattice as it is at 0 K, whether or not that survives to this temperature.", "The force constants were fitted to the forces in 36 randomly displaced supercells, with Born charges found by perturbation theory with PBEsol+U, on the crystal as relaxed in that, with a U of 3.5 eV on Ru.", "The strongest bonds set the cubic forces' share, which says little of a loosely held atom.", "The carriers' medians are weighted by the heat that each mode carries, and that of the free path needn't be the product of the other two. These medians follow whichever modes still carry the heat, so more scattering can raise them.", "Branches are counted from the lowest at each wavevector.", "The phonons' mesh has 405 wavevectors, and a listed mode's share of the heat is that of all its equivalent wavevectors together. The modes nearest Γ also stand for the longer waves that the mesh misses, so their shares, and those of the lowest frequencies, depend on the mesh.", "Tunnelling between branches is in the conductivity, and is left out of the shares of the heat and of the medians.", "The heat capacity and the diffusivity too are the vibrations' alone.", "Wavevectors q are in the reciprocal axes of the conventional cell.", "The remaining notes are on the crystal's structure and ground state.", "r²SCAN can choose the wrong magnetic order, or give one to a crystal that really has none."], "caution": "The crystal's structure or ground state is in some doubt; see the notes after the results.", "values": {"conductivity_W_per_m_K": 3.0, "conductivity_by_axis_W_per_m_K": {"a": 2.9, "b": 2.9, "c": 3.0}, "principal_conductivities_W_per_m_K": [2.8, 2.9, 3.4], "isotopically_pure_conductivity_W_per_m_K": 3.0, "conductivity_in_100_nm_grains_W_per_m_K": 2.3, "conductivity_by_axis_within_one_100_nm_grain_W_per_m_K": {"a": 2.2, "b": 2.2, "c": 2.2}, "frequency_below_which_heat_is_carried_in_100_nm_grains_cm-1": {"50%": 64, "90%": 189}, "percent_of_heat_by_the_lowest_three_branches_in_100_nm_grains": 56, "lattice_thermal_diffusivity_mm2_per_s": 1.2, "isochoric_heat_capacity_MJ_per_m3_K": 2.45, "heat_carriers": {"median_free_path_nm": 26, "median_speed_km_per_s": 2.8, "median_lifetime_ps": 8.7, "percent_of_heat_capacity_that_carries_half_the_heat": 0.48}, "frequency_below_which_heat_is_carried_cm-1": {"50%": 56, "90%": 157}, "percent_of_heat_by_frequency_cm-1": {"0 to 25": 9, "25 to 50": 35, "50 to 75": 23, "75 to 100": 8, "100 to 125": 5, "125 to 150": 9, "150 to 175": 4, "175 to 200": 2, "200 to 225": 1, "225 to 250": 0, "over 250": 5}, "percent_of_heat_by_branch": {"1": 21, "2": 22, "3": 25, "4": 2, "5": 3, "6": 1, "7 to 60": 27}, "modes_that_carry_the_most_heat": [{"branch": 3, "at": "q = (0, 1/9, 0)", "equivalent_wavevectors": 2, "frequency_cm-1": 37, "speed_km_per_s": 5.7, "lifetime_ps": 26, "percent_of_heat": 3.9}, {"branch": 3, "at": "q = (0, 0, 1/5)", "equivalent_wavevectors": 2, "frequency_cm-1": 52, "speed_km_per_s": 6.1, "lifetime_ps": 17, "percent_of_heat": 3.5}, {"branch": 3, "at": "q = (1/9, 0, 0)", "equivalent_wavevectors": 2, "frequency_cm-1": 44, "speed_km_per_s": 5.5, "lifetime_ps": 20, "percent_of_heat": 3.2}, {"branch": 3, "at": "q = (0, 1/9, 1/5)", "equivalent_wavevectors": 4, "frequency_cm-1": 62, "speed_km_per_s": 5.7, "lifetime_ps": 11, "percent_of_heat": 3.0}, {"branch": 3, "at": "q = (1/9, 0, −1/5)", "equivalent_wavevectors": 2, "frequency_cm-1": 43, "speed_km_per_s": 5.7, "lifetime_ps": 18, "percent_of_heat": 3.0}, {"branch": 3, "at": "q = (1/9, 1/9, −1/5)", "equivalent_wavevectors": 4, "frequency_cm-1": 59, "speed_km_per_s": 5.7, "lifetime_ps": 10, "percent_of_heat": 2.8}, {"branch": 3, "at": "q = (1/9, 1/9, 0)", "equivalent_wavevectors": 4, "frequency_cm-1": 62, "speed_km_per_s": 5.7, "lifetime_ps": 8.7, "percent_of_heat": 2.5}, {"branch": 2, "at": "q = (0, 1/9, 0)", "equivalent_wavevectors": 2, "frequency_cm-1": 24, "speed_km_per_s": 3.7, "lifetime_ps": 38, "percent_of_heat": 2.4}], "heat_capacity_weighted_anharmonic_linewidth_percent_of_frequency": 3.0, "cubic_forces_at_classical_thermal_displacements_percent_of_harmonic": 15, "four_phonon_percent_of_heat_carrying_phonons_scattering": 10, "tunnelling_percent_of_conductivity": 13}, "structure": {"cell": {"a": 5.792, "b": 5.852, "c": 10.013, "beta": 124.9}, "sites": [["Sr", "4e", 0.2596, 0.0374, 0.7507], ["Gd", "2a", 0, 0, 0], ["Ru", "2d", 0.5, 0, 0.5], ["O", "4e", 0.1922, 0.0203, 0.2689], ["O", "4e", 0.2713, 0.6959, 0.0397], ["O", "4e", 0.3498, 0.23, 0.0422]], "relaxed_in": "r²SCAN", "starting_structure": "a calculated one from the Materials Project"}, "ground_state": {"method": "r²SCAN", "program": "dft", "energy_above_hull_meV_per_atom": 0, "magnetic_order": "antiferromagnetic"}, "notes_on_the_results": {"notes": ["The direction of the lowest principal value lies 20° from a.", "The forces are those of the antiferromagnetic state that was calculated, at 0 K. Its spins then have less symmetry than the crystal, so the fit averages the force constants over their domains, and misses the harmonic forces by 0.2%. Heat that the spins carry is left out, and so is their scattering of phonons. That scattering would lower the lattice's part, above all where the spins are disordered. In our test at 300 K, MnF₂, MnO and MnTe, and NiO and Fe₂O₃ with a U, came out at 0.7 to 1.4 times their measured conductivities, but Cr₂O₃ at 3.4 times.", "The conductivity would be 11% higher without four-phonon scattering, and unchanged in the relaxation-time approximation.", "Our own correction for the longest sound waves, which phono3py's mesh samples poorly, gives 15% of the conductivity.", "The grains' walls are taken to scatter every phonon. The conductivity in grains includes 0.40 W/(m K) of tunnelling, which was calculated again with the walls' scattering added to the modes' widths. The values by axis within one grain include tunnelling.", "Tunnelling isn't calculated again for the mean values without four-phonon scattering and with one isotope of each element, but is held at 0.40 W/(m K).", "By the fitted force constants, the lowest optical mode at Γ is 81 cm⁻¹, with 41% of its kinetic energy on Sr, 40% on Gd and 11% on O; and the lowest mode of the waves that double the cell, at q = (0, 0, 1/2), is 54 cm⁻¹, moving the atoms mostly along a, with 36% of its kinetic energy on Sr, 34% on Gd, 16% on O and 13% on Ru. A mode can be low because its atoms are heavy, so these shares needn't show which atom is held most loosely.", "A separate calculation of its harmonic spectrum, by frozen waves, found no imaginary mode at its own wavevectors.", "The remaining notes are on the crystal's structure and ground state.", "In rougher runs, whose k-points may differ, another magnetic order lies only 1.9 meV per Gd or Ru atom above the one that is given, and has a gap in r²SCAN that is about 0.4 eV wider.", "Without a U, the gap in r²SCAN of a compound with moments on an open d shell can be several times too narrow.", "The ground state leaves out spin–orbit coupling, which is strong on Ru, and can change or remove the moments, and with them the order and any gap."]}, "run_times": {"this_property": ["Drawing of randomly displaced supercells: 3 s on 4 vCPUs (AMD EPYC).", "r²SCAN single point, 22 runs (spin-polarised): from 5 s (200 atoms, 2 k-points) to 9 s (200 atoms, 2×2×2 k-mesh) on one H100 GPU, summing to 2.1 min.", "r²SCAN single point, 11 runs (spin-polarised): from 62 s (200 atoms, 2 k-points) to 7.4 min (200 atoms, 2×2×2 k-mesh) on 16 vCPUs, summing to 29 min.", "r²SCAN single point, 7 runs (spin-polarised): from 1.8 min (120 atoms, 4 k-points) to 3.0 min (160 atoms, 2 k-points) on 4 vCPUs, summing to 16 min.", "PBEsol+U single point (40 atoms, 16 k-points, spin-polarised): 11 s on 16 vCPUs (AMD EPYC).", "PBEsol+U single point (40 atoms, 90 k-points, spin-polarised): 4 s on one H100 GPU.", "PBEsol+U relaxation (40 atoms, 16 k-points, spin-polarised, 5 steps): 73 s on 4 vCPUs (Intel Xeon 6975P-C).", "PBEsol+U single point with band energies (40 atoms, 90 k-points, bands at 80 k-points, spin-polarised): 6 s on one H100 GPU.", "PBEsol+U single point with band energies (40 atoms, 90 k-points, bands at 7 k-points, spin-polarised): 90 s on 4 vCPUs (Intel Xeon 6975P-C).", "PBEsol+U DFPT permittivity and Born charges with their ground state (40 atoms, 48 k-points, spin-polarised): 27 min on 32 vCPUs (AMD EPYC).", "phono3py and FourPhonon, phonon Boltzmann transport with three-phonon scattering and randomly sampled four-phonon processes, after a fit of force constants to given forces (20 atoms, 405 three-phonon q-points): 7.7 min on 16 vCPUs (AMD EPYC).", "Together these used 26 vCPU-hours and 2.2 min of an H100."]}}